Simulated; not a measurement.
{"material": "amorphous Zr₇₆Si₂₄ oxynitride with 32% N", "nominal_atomic_percent": {"N": 20.25, "O": 43.04, "Si": 8.81, "Zr": 27.9}, "how_its_cells_were_made": "The learned potential PET-MAD-S 1.6 cooled 6 melts of about 98 atoms (starting temperature 3800 to 4400 K) at 83 to 260 K/ps, with its pressure corrected to DFT's, to 45% of their starting temperature, and then to 300 K in a few ps. VASP, in r²SCAN+rVV10 without spin, then relaxed each glass's atoms and volume at 0 K. Springs kept the hot anions from pairing. So fast a quench leaves more disorder than a real glass has, and the composition may really crystallise or unmix.", "cell": "Number 4 of 6. One cell's values scatter about the glass's.", "atoms_in_the_cell": {"N": 20, "O": 42, "Si": 9, "Zr": 27}, "structure": {"method": "A learned potential's quench, last relaxed in r²SCAN+rVV10 by our DFT code.", "cubic_cell_side_angstrom": 10.746, "positions_angstrom": {"N": [[5.61, 1.07, 7.74], [2.72, 6.8, 10.54], [10.24, 3.51, 1.67], [0.16, 6.46, 9.45], [7.8, 0.01, 8.81], [6.37, 3.83, 9.31], [5.89, 1.92, 4.57], [3.69, 4.1, 5.37], [7.82, 5.02, 1.01], [3.73, 9.51, 5.49], [5.73, 8.97, 7.67], [7.9, 2.66, 2.74], [7.56, 10.13, 6.06], [2.88, 3.93, 2.79], [0.01, 7.93, 3.84], [8.21, 2.7, 7.82], [0.16, 3.41, 8.65], [0.74, 8.69, 0.54], [5.43, 7.09, 5.75], [2.91, 1.25, 2.83]], "O": [[6.09, 10.23, 3.39], [8.17, 6.01, 6.39], [0.54, 1.91, 3.71], [1.23, 8.58, 6.12], [3.56, 9.34, 10.67], [3.45, 7.75, 7.42], [5.48, 7.45, 0.01], [8.63, 2.47, 10.74], [5.35, 2.38, 1.99], [3.08, 0.28, 8.52], [0.06, 5.76, 6.76], [2.94, 6.53, 5.06], [0.73, 3.23, 6.2], [3.2, 1.36, 5.68], [1.41, 9.24, 8.56], [8.85, 10.1, 0.53], [10.42, 0.54, 9.51], [8.51, 7.58, 1.53], [9.42, 8.63, 9.17], [1.74, 3.94, 0.29], [0.23, 0.23, 6.57], [0.44, 4.72, 4.06], [8.69, 5.1, 3.84], [2.26, 5.06, 7.71], [4.32, 4.41, 0.35], [2.57, 6.66, 2.57], [9.23, 10.33, 3.54], [4.62, 5.93, 8.8], [0.14, 6.31, 1.15], [9.05, 1.95, 5.3], [4.81, 1.54, 10.28], [7.68, 6.18, 9.21], [5.82, 4.42, 6.7], [3.73, 2.88, 8.22], [5.31, 6.75, 2.52], [8.0, 7.56, 4.26], [1.33, 10.27, 4.2], [0.56, 0.15, 1.68], [6.0, 4.53, 3.45], [2.0, 1.52, 0.01], [9.51, 8.11, 6.39], [3.43, 9.17, 2.84]], "Si": [[1.33, 0.65, 2.99], [8.54, 3.46, 1.32], [6.26, 2.92, 3.21], [6.69, 10.43, 7.56], [1.07, 7.13, 0.01], [4.23, 1.43, 8.77], [0.79, 4.4, 7.39], [9.1, 10.18, 9.69], [4.61, 8.43, 6.42]], "Zr": [[9.66, 3.19, 3.85], [0.15, 7.79, 7.89], [0.17, 2.52, 10.51], [7.52, 4.59, 7.76], [7.31, 7.83, 6.14], [9.93, 9.14, 1.92], [3.89, 7.82, 1.44], [2.14, 8.15, 4.18], [9.85, 6.35, 4.96], [4.11, 5.7, 6.7], [4.3, 0.1, 3.95], [2.26, 2.89, 4.58], [4.03, 5.4, 3.63], [7.04, 1.97, 9.43], [3.55, 2.52, 1.18], [2.93, 4.91, 9.68], [9.96, 1.94, 7.25], [1.1, 4.86, 2.13], [4.36, 8.08, 9.25], [1.71, 10.26, 10.34], [6.06, 5.33, 10.49], [4.96, 2.63, 6.31], [2.2, 10.32, 6.77], [7.33, 6.27, 2.8], [7.51, 0.48, 4.34], [9.07, 6.65, 10.54], [10.21, 9.59, 5.16]]}}, "density": {"method": "The volume that VASP's r²SCAN+rVV10 gave after the learned potential's quench.", "known_error": "It was 4% from the measured density (root mean square) in 45 oxide glasses and dense films.", "g_per_cm3": 4.91}, "thermal_conductivity": {"method": "Calculated by the harmonic theory of Allen and Feldman, in r²SCAN+rVV10 without spin, by our plane-wave PAW DFT code. That relaxed the cell's atoms again at its volume, to 0.003 eV/Å, and found its force constants by perturbation theory, at 500 eV and Γ. They were interpolated to 4×4×4 wavevectors, with the long-ranged forces of the Born charges. A mode's diffusivity sums its couplings to the others by the heat flux, and we gave that sum's delta function a Gaussian's standard deviation of 1.3 meV, which is four spacings of the lower half of the modes. The modes have Bose–Einstein statistics, and the structure is frozen at every temperature. Anharmonicity, the long free paths of sound waves, any electrons' heat and a film's interfaces are left out.", "known_error": "It usually reads low, and it failed its check on films. For about 55 bulk oxide glasses at room temperature, it gave a median 0.8 of the measured value, and 0.65 to 1.1 for eight in ten. About a quarter of those were measured as diffusivities, which we multiplied by our own heat capacities. For 19 oxide and nitride films the median was 0.8 too, but that range was 0.5 to 1.6, and it predicted the changes between one laboratory's films no better than assuming none. In–Zn and In–Ga–Zn oxides read 0.45 to 0.75, and no oxide of Hf or Zr could be checked. Other temperatures are nearly unchecked, and the cold values can be much lower still, as Si₃N₄'s was at 100 K.", "at_300_k_w_per_m_k": 0.914, "along_x_y_and_z_at_300_k_w_per_m_k": [0.913, 0.873, 0.955], "by_temperature_w_per_m_k": {"100 K": 0.442, "150 K": 0.623, "200 K": 0.753, "250 K": 0.846, "300 K": 0.914, "400 K": 0.999, "500 K": 1.05, "600 K": 1.08}}, "dielectric_response": {"method": "Perturbation theory in r²SCAN+rVV10 by our DFT code, on a shifted 2×2×2 mesh, with the ions' part from the harmonic modes at Γ. One soft mode can dominate that part in a cell.", "known_error": "These weren't themselves checked against measurements. In 356 oxide cells both constants were a median 2% above those of a method in VASP, whose static constant erred by about 25% against measured oxides. That one was 1.6 to 1.8 times too high for five of nine films with much La or Zr, and only 0.4 to 0.6 of the four highest measured constants, those of Nb₂O₅, SrTa₂O₆, LaLuO₃ and a bismuth borate.", "electronic_dielectric_constant": 5.02, "static_dielectric_constant": 21.6, "mean_born_charges_e": {"N": -2.99, "O": -2.52, "Si": 3.39, "Zr": 5.0}}, "notes_on_the_results": {"remarks": ["1 of the 6 melts showed Bragg peaks at first, and ended amorphous only when cooled again, faster."]}, "run_times": ["r²SCAN+rVV10 relaxation, perturbation theory with a field and Allen–Feldman sums in our DFT code (98 atoms): 509 s on 16 vCPUs (AMD EPYC)."]}